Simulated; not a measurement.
{"material": "amorphous SiO₂/largely crystalline HfO₂ with an oxide layer of 50% Gd and 50% Y", "family": "dipole layers between amorphous silica and largely crystalline hafnia", "design": {"dopant": "Y", "codopant": "Gd", "share": 50}, "added_cations_1e14_per_cm2": {"Gd": 3.63, "Y": 3.63}, "method": "Learned potentials made this structure. NEP89 quenched the two films, and PET-MAD relaxed them, and then, with every mass set to 25 u, melted the middle of the stack at 5000 K, held it at 3200 K for 4.5 ps, cooled it to 1400 K in 9 ps and then to 100 K, and relaxed it. r²SCAN in VASP at 420 eV (PAW, Γ point, dipole correction) then relaxed it for up to 12 steps, towards 0.12 eV/Å. Atoms tagged 0 stayed where the potentials put them, and those tagged 2 moved as one body. A threshold shift is the vacuum step of a blank, which is the same stack with a layer of HfO₂, less this stack's. The learned potential is poor for open 4f shells, so it melted Y in place of Gd, and only the DFT relaxation tells the two apart. There Gd is trivalent, with its 4f electrons held in the core, so their levels are left out of the gap. Our DFT code has no PAW file of Eu, Gd or Yb with 4f in the core, so VASP calculated these cells. The undoped ones are our DFT code's.", "check_against_measurements": "This method missed its check: for six elements, differences between mean shifts were 0.32 V off, where 0.25 was allowed and predicting no change gives 0.44. That supports a large change's direction, and not its size. The other quantities are unchecked. Measured with Gd alone, in other stacks: about −0.35 V from a cap of unknown dose, though +0.11 V without the gate's silicon overlayer (Caraveo-Frescas et al., Applied Physics Letters, 2012). Measured with Y alone, in other stacks: −0.14 V for 0.1 nm of its oxide, and −0.22 V for 0.7 nm (Zheng et al., IEEE Transactions on Electron Devices, 2022).", "limits": "There is no silicon channel, gate metal or fixed charge, and the layer was put at the interface by hand. The potentials have no explicit long-range electrostatics. PET-MAD's energies favour large dipoles more than r²SCAN's do, so it probably exaggerates differences between layers. The slab's free faces can set its gap. The melt's height is fixed by an assumed volume for each oxide, which the added thickness mostly repeats.", "note": "This is one small glass. Its step scatters from glass to glass by 0.6 to 1.2 V, depending on the layer, so only the mean of many is a prediction. A state's shares are of its weight inside VASP's PAW spheres, and another division would give other shares.", "zero_of_the_shifts": "The blank only adds HfO₂ to HfO₂, which should shift nothing, yet its vacuum step lies 0.26 ± 0.05 V from that of the stack with no layer, for an unknown cause. So the zero of these shifts is unsure by about that much, and those from the blank were mostly more negative than the measured ones.", "threshold_shift_of_all_cells_V": {"mean": -0.5, "standard_error": 0.072, "cells": 128, "mean_from_the_stack_with_no_layer": -0.236}, "r2SCAN": {"vacuum_step_hafnia_less_silica_eV": -0.972, "slab_gap_eV": 4.108, "highest_filled_state_shares": {"O": 0.93, "Si": 0.01, "Hf": 0.03, "Y": 0.01, "Gd": 0.03}, "lowest_empty_state_shares": {"O": 0.15, "Si": 0.0, "Hf": 0.83, "Y": 0.01, "Gd": 0.0}, "threshold_shift_V": -0.869, "largest_force_left_eV_per_angstrom": 0.292, "dopants": {"Gd": {"effective_coordination_number": 5.34, "oxygen_bond_angstrom": 2.282, "share_of_its_oxygens_on_Si": 0.48, "share_of_its_oxygens_on_Hf": 0.62}, "Y": {"effective_coordination_number": 5.21, "oxygen_bond_angstrom": 2.249, "share_of_its_oxygens_on_Si": 0.32, "share_of_its_oxygens_on_Hf": 0.73}}, "Si_O_Si_bridges": 41, "oxygens_on_one_Si": 14, "O_O_bonds": 0}, "structure_from_the_learned_potentials": {"cell_angstrom": [10.5, 10.5, 30.0], "elements": "O Si O Si O O Si Si O Si O Si O O O O Si O O O O Si Si O O O Si O O O O O Si O O O O Si O O O O Si O O Si Si Si O O O Si O O Si O O O O O O Si Si O O O O O Si Si Si Si O Hf O O Hf O O O Hf Hf O O O Hf O Hf O Hf O O Hf O O O O Hf O O O O O Hf Hf O O Hf Hf O O Hf Hf O Hf O O Hf O O O O O O O O Hf O Hf O Hf O O O O O O Hf O O O Hf Hf Hf O O O O O Y Y O O Gd Gd Y O O Y O O O Gd Gd", "tags": "00111000011111000101011110011001010101110110101111110011011000000000001111222222211212111121222212111111212122222222212111122221112212121111211111111111111111111111", "positions_angstrom": [[10.264, 2.8, 5.764], [2.263, 7.018, 7.308], [6.684, 7.756, 12.901], [6.906, 9.306, 12.639], [3.77, 5.017, 9.279], [3.798, 2.827, 8.553], [10.419, 5.594, 7.804], [8.931, 3.667, 6.273], [3.517, 6.931, 6.305], [3.019, 8.396, 11.477], [4.853, 1.034, 10.607], [3.848, 3.6, 9.989], [8.239, 4.224, 12.321], [4.05, 9.142, 10.4], [2.628, 7.058, 8.889], [5.298, 7.05, 8.129], [6.586, 6.3, 8.721], [7.101, 1.891, 11.774], [7.691, 7.498, 8.786], [8.96, 6.562, 10.961], [1.378, 5.684, 7.125], [9.854, 0.237, 12.824], [5.07, 0.918, 14.27], [9.13, 2.594, 10.296], [0.196, 0.15, 11.423], [4.754, 1.205, 6.612], [3.985, 2.627, 6.949], [6.606, 9.623, 11.055], [5.288, 3.477, 10.791], [5.816, 10.239, 8.582], [1.142, 0.468, 6.394], [3.6, 6.884, 11.231], [9.658, 3.0, 8.834], [5.946, 10.177, 13.621], [2.437, 2.69, 6.4], [4.256, 4.936, 12.986], [10.167, 6.987, 8.58], [2.901, 6.826, 16.962], [2.768, 3.512, 11.223], [4.773, 1.952, 13.021], [7.506, 3.908, 5.486], [1.485, 8.476, 10.925], [5.352, 10.078, 10.154], [3.308, 9.922, 7.704], [9.422, 1.819, 12.845], [5.055, 7.336, 6.542], [0.464, 9.545, 10.262], [9.066, 7.472, 9.674], [5.798, 6.177, 10.168], [4.004, 5.632, 17.278], [9.473, 8.981, 10.025], [2.828, 4.241, 12.759], [1.452, 8.335, 6.8], [1.031, 9.946, 8.801], [4.011, 6.516, 9.708], [7.883, 10.224, 16.881], [5.306, 8.948, 6.318], [1.522, 5.257, 12.956], [1.776, 6.27, 15.967], [5.923, 6.235, 5.676], [10.247, 4.506, 8.986], [1.723, 9.815, 7.379], [6.281, 4.722, 6.248], [6.855, 5.044, 7.737], [4.933, 3.802, 6.32], [8.547, 2.899, 7.655], [9.44, 5.187, 6.583], [0.447, 2.175, 8.249], [0.943, 2.064, 6.679], [4.836, 10.209, 7.277], [5.524, 2.088, 11.616], [8.5, 2.705, 11.82], [3.813, 8.026, 16.298], [0.773, 9.253, 18.607], [0.645, 6.445, 24.45], [0.64, 8.886, 24.512], [9.394, 2.498, 24.089], [2.39, 6.494, 22.491], [4.14, 6.443, 24.448], [2.392, 1.246, 22.507], [2.39, 7.74, 24.081], [1.311, 4.43, 15.206], [7.745, 4.158, 16.968], [9.391, 9.219, 22.698], [7.838, 7.892, 20.147], [5.893, 2.498, 24.089], [0.581, 7.787, 20.06], [5.851, 1.562, 20.311], [2.336, 4.966, 19.086], [2.335, 6.565, 20.33], [5.888, 6.498, 22.491], [4.182, 0.113, 20.806], [0.644, 5.081, 22.973], [2.391, 3.964, 22.692], [7.642, 8.886, 24.514], [0.642, 3.643, 24.508], [7.449, 0.075, 20.661], [9.391, 7.742, 24.082], [5.925, 0.382, 18.621], [4.092, 7.778, 20.41], [6.044, 5.569, 18.82], [8.025, 7.277, 16.717], [4.278, 5.312, 20.767], [9.422, 6.641, 20.442], [4.142, 10.333, 22.99], [0.759, 0.03, 20.894], [9.394, 6.494, 22.495], [0.464, 4.009, 18.797], [7.643, 10.334, 22.992], [5.893, 3.969, 22.694], [7.643, 1.201, 24.466], [2.392, 2.496, 24.09], [0.642, 10.333, 22.99], [9.395, 3.964, 22.69], [7.645, 5.08, 22.971], [0.645, 1.199, 24.466], [4.14, 8.885, 24.51], [7.691, 4.154, 19.074], [4.143, 1.199, 24.465], [1.104, 3.62, 17.001], [3.926, 2.596, 20.05], [0.586, 9.035, 16.656], [5.92, 3.01, 18.582], [5.893, 9.223, 22.702], [7.645, 3.643, 24.504], [5.892, 1.25, 22.507], [5.891, 7.741, 24.081], [6.0, 1.738, 15.289], [7.515, 9.515, 18.779], [9.226, 2.802, 18.657], [4.141, 5.08, 22.973], [2.391, 9.219, 22.699], [7.652, 5.417, 20.838], [9.393, 1.245, 22.509], [9.432, 5.43, 18.837], [7.64, 6.446, 24.444], [2.297, 0.05, 18.711], [2.37, 1.232, 20.426], [0.603, 5.353, 20.884], [5.934, 8.166, 18.523], [4.141, 3.642, 24.506], [4.321, 4.335, 19.0], [8.42, 5.592, 15.646], [5.973, 6.882, 20.345], [6.647, 5.708, 14.851], [3.742, 0.389, 14.995], [0.2, 10.2, 14.104], [7.484, 2.713, 20.547], [2.405, 7.593, 18.367], [5.821, 6.844, 16.632], [7.1, 1.86, 16.942], [2.462, 3.294, 14.064], [8.475, 9.788, 13.007], [9.928, 5.756, 12.698], [9.178, 8.922, 15.463], [9.414, 1.345, 20.314], [3.041, 8.801, 12.999], [9.914, 4.487, 14.74], [2.284, 9.432, 14.858], [9.501, 10.037, 18.936], [9.357, 7.021, 14.372], [0.935, 2.562, 20.066], [4.157, 9.362, 18.887], [6.169, 5.701, 12.559]]}, "structure_after_r2SCAN": {"cell_angstrom": [10.5, 10.5, 30.0], "elements": "O Si O Si O O Si Si O Si O Si O O O O Si O O O O Si Si O O O Si O O O O O Si O O O O Si O O O O Si O O Si Si Si O O O Si O O Si O O O O O O Si Si O O O O O Si Si Si Si O Hf O O Hf O O O Hf Hf O O O Hf O Hf O Hf O O Hf O O O O Hf O O O O O Hf Hf O O Hf Hf O O Hf Hf O Hf O O Hf O O O O O O O O Hf O Hf O Hf O O O O O O Hf O O O Hf Hf Hf O O O O O Y Y O O Gd Gd Y O O Y O O O Gd Gd", "tags": "00111000011111000101011110011001010101110110101111110011011000000000001111222222211212111121222212111111212122222222212111122221112212121111211111111111111111111111", "positions_angstrom": [[10.264, 2.8, 5.764], [2.263, 7.018, 7.308], [6.866, 7.989, 13.411], [7.061, 9.458, 12.753], [3.971, 5.076, 9.142], [3.798, 2.827, 8.553], [10.419, 5.594, 7.804], [8.931, 3.667, 6.273], [3.517, 6.931, 6.305], [3.094, 8.409, 11.425], [4.989, 0.926, 10.667], [4.073, 3.675, 9.884], [8.465, 4.242, 12.253], [4.146, 9.024, 10.273], [2.628, 7.058, 8.889], [5.298, 7.05, 8.129], [6.586, 6.3, 8.721], [7.263, 1.867, 11.737], [7.691, 7.498, 8.786], [8.868, 6.571, 10.976], [1.378, 5.684, 7.125], [10.042, 0.341, 12.734], [5.281, 1.252, 14.182], [9.214, 2.558, 10.288], [0.25, 0.276, 11.274], [4.754, 1.205, 6.612], [3.985, 2.627, 6.949], [6.641, 9.442, 11.146], [5.569, 3.4, 10.491], [5.816, 10.239, 8.582], [1.142, 0.468, 6.394], [3.548, 6.862, 11.189], [9.658, 3.0, 8.834], [6.153, 10.468, 13.596], [2.437, 2.69, 6.4], [4.791, 5.05, 12.722], [10.167, 6.987, 8.58], [3.457, 6.956, 16.565], [3.09, 3.607, 11.167], [4.939, 2.149, 12.861], [7.506, 3.908, 5.486], [1.525, 8.528, 10.971], [5.451, 9.986, 10.167], [3.308, 9.922, 7.704], [9.585, 1.898, 12.85], [5.055, 7.336, 6.542], [0.494, 9.556, 10.25], [9.051, 7.47, 9.675], [5.849, 6.271, 10.189], [4.714, 5.915, 16.78], [9.511, 8.95, 10.069], [3.342, 4.37, 12.647], [1.452, 8.335, 6.8], [1.031, 9.946, 8.801], [4.056, 6.573, 9.676], [8.292, 10.125, 16.354], [5.306, 8.948, 6.318], [2.023, 5.355, 12.863], [2.263, 6.307, 15.723], [5.923, 6.235, 5.676], [10.247, 4.506, 8.986], [1.723, 9.815, 7.379], [6.281, 4.722, 6.248], [6.855, 5.044, 7.737], [4.933, 3.802, 6.32], [8.547, 2.899, 7.655], [9.44, 5.187, 6.583], [0.447, 2.175, 8.249], [0.943, 2.064, 6.679], [4.836, 10.209, 7.277], [5.703, 2.113, 11.475], [8.632, 2.713, 11.808], [4.186, 8.277, 15.873], [1.344, 9.318, 18.318], [1.261, 6.424, 23.888], [1.255, 8.866, 23.95], [10.01, 2.478, 23.527], [3.006, 6.473, 21.929], [4.756, 6.423, 23.886], [3.007, 1.226, 21.945], [3.006, 7.719, 23.518], [1.794, 4.491, 14.994], [8.373, 3.996, 16.546], [10.007, 9.198, 22.136], [8.42, 7.864, 19.618], [6.509, 2.478, 23.527], [1.162, 7.782, 19.652], [6.426, 1.568, 19.789], [2.983, 5.024, 18.519], [2.975, 6.564, 19.811], [6.504, 6.477, 21.929], [4.78, 0.14, 20.274], [1.26, 5.061, 22.411], [3.007, 3.944, 22.13], [8.258, 8.866, 23.952], [1.258, 3.623, 23.946], [8.028, 0.043, 20.158], [10.007, 7.722, 23.52], [6.527, 0.384, 18.128], [4.712, 7.779, 19.903], [6.668, 5.494, 18.389], [8.525, 7.256, 16.355], [4.858, 5.307, 20.221], [10.005, 6.633, 19.898], [4.757, 10.312, 22.428], [1.38, -0.02, 20.298], [10.01, 6.474, 21.933], [1.071, 4.053, 18.45], [8.259, 10.314, 22.43], [6.509, 3.948, 22.132], [8.259, 1.181, 23.904], [3.008, 2.476, 23.528], [1.257, 10.313, 22.428], [10.011, 3.944, 22.128], [8.261, 5.06, 22.409], [1.261, 1.179, 23.904], [4.756, 8.864, 23.948], [8.286, 4.112, 18.619], [4.759, 1.178, 23.903], [1.694, 3.546, 16.687], [4.514, 2.618, 19.463], [1.112, 9.039, 16.355], [6.539, 2.985, 18.114], [6.509, 9.202, 22.14], [8.261, 3.623, 23.942], [6.508, 1.23, 21.945], [6.507, 7.72, 23.518], [6.251, 2.137, 15.084], [8.063, 9.483, 18.307], [9.887, 2.854, 18.262], [4.757, 5.06, 22.411], [3.006, 9.199, 22.137], [8.308, 5.39, 20.326], [10.008, 1.225, 21.947], [10.02, 5.46, 18.272], [8.256, 6.426, 23.882], [2.86, 0.133, 18.188], [2.998, 1.293, 19.882], [1.202, 5.32, 20.31], [6.509, 8.148, 17.983], [4.757, 3.621, 23.944], [4.956, 4.378, 18.403], [8.902, 5.528, 15.403], [6.557, 6.863, 19.791], [7.145, 5.642, 14.602], [4.009, 0.712, 14.967], [0.518, 10.311, 13.897], [8.076, 2.671, 20.061], [2.974, 7.69, 17.986], [6.34, 7.32, 15.729], [7.671, 1.83, 16.471], [3.046, 3.424, 13.955], [8.675, 9.887, 12.94], [10.384, 5.632, 12.432], [9.709, 8.845, 15.16], [10.003, 1.338, 19.787], [3.294, 8.956, 12.879], [10.408, 4.498, 14.456], [2.622, 9.697, 14.746], [10.022, 10.046, 18.4], [9.72, 6.95, 13.965], [1.534, 2.583, 19.685], [4.724, 9.382, 18.325], [6.739, 5.865, 12.402]]}, "run_times": ["melt and quench of 2 cells with the learned potential PET-MAD, 64 runs (164 atoms): 1,919 to 4,267 s each on 4 vCPUs (AMD EPYC, Intel Xeon).", "r²SCAN relaxation in VASP, 128 runs (164 atoms): 941 to 3,904 s each on 16 vCPUs (AMD EPYC, Intel Xeon).", "HSE06 single point in VASP, 4 runs (164 atoms): 1,253 to 2,311 s each on 16 vCPUs (AMD EPYC, Intel Xeon)."]}